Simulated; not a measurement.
{"fragment": "SiH3SiHSiH3", "formula": "Si3H7", "covered_by": "F*, 18 in the cell, or 14.5 a nm²", "face": "tetragonal WSi₂(112)", "about": "Part of a network of reactions for the thermal atomic layer deposition of WSi2 on itself. The slab was cut from the crystal at rev-vdW-DF2's lattice (a = 3.226, c = 7.858 Å), and is 8.4 Å thick, with its lowest 57% of atoms held and Si outermost. In rev-vdW-DF2 it had the lowest surface energy of 19 endings of 9 low-index faces that aren't polar, each in its smallest cell, at chemical potentials midway between those of the film's equilibria with its two neighbouring solids. In rev-vdW-DF2's tests of this slab with Cl, CO and an adatom, a finer k-mesh than the energies' moved an energy of adsorption by up to 0.005 eV (0.3%), a wider cell (where the site was the same) by 0.04 eV (2.4%), and more held layers by 0.09 eV (5.5%), where the percentages are of those energies' mean size. Its outer atoms shift off their symmetric places, in patterns that lie within 0.02 eV a cell of one another. The film is taken to be this form of the crystal, though it may grow in another, or be amorphous.", "method": "Plane-wave PAW DFT in our DFT code. rev-vdW-DF2 made the structures and vibrations, from starts that learned potentials proposed, and r²SCAN+rVV10, optB88-vdW and RPBE are single points on those structures. optB88-vdW is close kin to rev-vdW-DF2, so their agreement shows little. RPBE has no dispersion, so it binds large fragments too weakly, to the slab and to each other. A star marks what is adsorbed. Energies are electronic, with no zero-point energy unless they say so. PET-MAD ran with D3 dispersion. The slab is W24Si60, with its lowest 48 atoms held, in a cell of 1.24 nm² by 27.5 Å, with a dipole correction. Its k-mesh is 2×2 shifted for structures and 3×3 for energies, which are extrapolated from a Gaussian smearing of 0.2 eV. Each energy had a search for lower electronic states. rev-vdW-DF2's also tested for a magnet, and the other methods have spin only where it found one. In a bond or a structure the slab's atoms are marked (s) and the layer's (l), and z is from the slab's highest atom under the layer alone. Atoms count as bonded within 1.22 times the sum of their covalent radii plus 0.1 Å, and hollows of different stacking aren't told apart. Wavenumbers are with the slab held still, so by the reduced mass the stretch of a bond to one of its atoms is too low, by up to about half where that atom is much the lighter. The layer is held still too, so the stretch of a heavy atom's bond to one of its light atoms can be several times too low. The layer's copies are spectators, and whatever the equation names is added to them. Every structure has that same count, which stay whole on the slab but are arranged anew, and its energy is taken against the layer alone, as its own search arranged it, which needn't be the lowest way. What is added can squeeze the spectators into the rest of a small cell, which can cost more than on a wide face at this coverage. Only a metal atom that is added, bare or in a complex, may bond to spectators, and not if one of its ligands is their like. Any other bond to one counts as another species, and so as another step. Whether such a layer would form, or last at a process's temperature, isn't tested here.", "the_layer_alone_in_rev-vdW-DF2": {"copies_by_their_bonds": {"F to 1 Si": 12, "F to 1 Si and 1 W": 4, "F to 2 Si": 2}, "it_rebuilds_the_face": "It moves atoms of the slab by up to about 1.5 Å."}, "known_errors": ["Against 9 binding energies of H, O and small molecules on Ru, Rh and Ir, derived from measurements, the mean absolute error was 0.33 eV (29% of the mean size) in rev-vdW-DF2, 0.49 (43%) in r²SCAN+rVV10, 0.33 (29%) in optB88-vdW and 0.29 (25%) in RPBE. In rev-vdW-DF2, all of them were too strong. RPBE's error is mostly that of NH₃ and two alkanes, which it binds too weakly or not at all. In rev-vdW-DF2, 7 differences between them of over 0.2 eV (0.61 on average) were 25% off, and 100% had the right sign. So rev-vdW-DF2 missed our pass mark (0.2 eV and 25%, with differences under 50% off and 85% right in sign). Trends between faces are barely tested. No measured case had a halogen, a precursor or a large ligand, or was on Mo or a compound.", "That check is of clean faces. Among spectators only two values were checked, water's binding among O on Ru and CO's barrier to burning among O on Rh (with 0.44 of a layer, against the measured 0.5), and the mean absolute error was 0.18 eV (20% of the mean size) in rev-vdW-DF2, 0.33 (37%) in r²SCAN+rVV10, 0.18 (21%) in optB88-vdW and 0.27 (30%) in RPBE. These are too few for a pass.", "A lower arrangement may exist. A fragment that is no step's reactant has seldom had such a start.", "Of 161 random states and tops on covered faces, a search twice as long from another seed found one lower by over 0.1 eV for 29 (18%), by 1.12 eV at most, and only a higher one for 25. It found one for 1 of the 2 that had none.", "In 14 random cases with no spin in the narrower cells, VASP's r²SCAN+rVV10 gave the saddles' heights over their two ends within 0.008 eV of this program's on average (1.0% of their mean size), and 0.04 eV at worst."], "search": "The learned potential PET-MAD relaxed 124 starts, and then 64 changes to the lowest. Some were set aside, as one of the slab's atoms left its site (32 starts); it bonded to a spectator (15 starts); a spectator rose out of contact with the slab (10 starts); it broke up (1 start). Another learned potential relaxed the lowest again. DFT relaxed 5 of the proposed structures.", "reaction": "3 SiH4(g) → SiH3SiHSiH3* + 2.5 H2(g)", "its_energy_eV": {"covered": {"rev-vdW-DF2": -0.41, "r²SCAN+rVV10": -0.62, "optB88-vdW": -0.45, "RPBE": 0.99, "range": "1.61 eV, 261% of their mean size (0.21 eV without RPBE)", "signs": "differ, but only by RPBE's"}, "clean": {"rev-vdW-DF2": -1.13, "r²SCAN+rVV10": -1.15, "optB88-vdW": -1.16, "RPBE": -0.31}}, "rise_from_the_clean_face_eV": {"rev-vdW-DF2": 0.72, "r²SCAN+rVV10": 0.52, "optB88-vdW": 0.71, "RPBE": 1.3, "range": "0.78 eV, 96% of their mean size (0.20 eV without RPBE)", "signs": "agree"}, "in_rev-vdW-DF2": {"bonded": "Si to 1 Si", "bonded_on_the_clean_face": "Si to 1 Si", "bonds_to_the_slab_Å": {"Si5–Si(s)": [2.41]}, "own_bonds_Å": {"Si1–H2": 1.5, "Si1–H3": 1.49, "Si1–H4": 1.49, "Si1–Si5": 2.36, "Si5–H6": 1.5, "Si5–Si7": 2.36, "Si7–H8": 1.49, "Si7–H9": 1.48, "Si7–H10": 1.5}, "bader_charge_e": 0.34, "bader_charges_e": {"Si1": 2.02, "Si5": 0.66, "Si7": 2.07}, "work_function_eV": {"the_layer_alone": 6.47, "with_it": 6.07}, "wavenumbers_cm-1": "58 69 77 121 127 146 176 191 220 407 411 449 509 513 557 649 692 834 860 912 919 922 926 2108 2134 2147 2167 2177 2191 2208", "to_the_nearest_spectators_Å": ["Si7–F(l) 2.94", "H3–F(l) 3.02", "Si5–F(l) 3.15"], "structure_Å": "Si1 0.00 0.00 2.60; H2 -0.03 0.37 4.04; H3 -1.32 0.34 2.00; H4 0.25 -1.46 2.48; Si5 1.72 1.32 1.67; H6 3.03 0.61 1.86; Si7 1.73 3.17 3.14; H8 0.36 3.75 3.21; H9 2.73 4.23 2.89; H10 2.03 2.50 4.45; Si(s) 1.70 1.58 -0.73; F(l) 1.49 4.36 0.47; F(l) -3.33 -0.23 -0.18; F(l) -0.91 2.88 0.94"}, "notes_on_the_results": {"doubts": ["SiH3SiHSiH3*, with the layer, moves an atom of the slab by about 1.44 Å, so it doesn't simply lie on the face as that was cut."]}, "run_times": ["a search for a fragment's layers with the learned potential PET-MAD (113 atoms): 4,293 s on 16 vCPUs (AMD EPYC).", "anneals by molecular dynamics, and relaxations with a learned potential, and not DFT (102 atoms): 101 s on one shared H100.", "relaxations with a learned potential, and not DFT, 2 runs (102 to 112 atoms): 2 s each on one shared H100.", "rev-vdW-DF2 relaxation of a slab in our DFT code, 10 runs (102 to 112 atoms): 69 to 214 s each on 16 vCPUs (AMD EPYC, Intel Xeon).", "rev-vdW-DF2 single point on a slab in our DFT code, with a search for lower electronic states, 4 runs (102 to 112 atoms): 28 to 283 s each on 16 vCPUs (AMD EPYC).", "a search for a fragment's poses with the learned potential PET-MAD (94 atoms): 392 s on 16 vCPUs (AMD EPYC).", "a search for a fragment's poses among spectators with the learned potential PET-MAD (112 atoms): 1,446 s on 16 vCPUs (Intel Xeon).", "r²SCAN+rVV10 single point on a slab in our DFT code, with a search for lower electronic states, 2 runs (102 to 112 atoms): 134 to 229 s each on 16 vCPUs (AMD EPYC).", "optB88-vdW single point on a slab in our DFT code, with a search for lower electronic states, 2 runs (102 to 112 atoms): 49 to 109 s each on 16 vCPUs (Intel Xeon).", "RPBE single point on a slab in our DFT code, with a search for lower electronic states, 2 runs (102 to 112 atoms): 51 to 100 s each on 16 vCPUs (Intel Xeon).", "rev-vdW-DF2 force constants of an adsorbate by finite differences in our DFT code, 2 runs (112 atoms): 589 to 802 s each on 16 vCPUs (Intel Xeon)."]}